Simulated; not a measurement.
{"formula": "RbMgPuTe3", "space_group": "P2_1/m", "property": "band gap", "method": {"name": "HSE06, without phonons or spin–orbit coupling", "program": "dft", "known_error": "We have no test on such magnets, and in our tests on four magnetic dioxides of actinides HSE06 missed the measured gap by 0.3 eV on average."}, "notes": ["Whether the gap is direct is judged in the zone of the magnetic cell, which is twice as large as the crystal's primitive cell and folds its bands.", "Spin–orbit coupling, which is left out, splits the 5f bands of plutonium, and may change this gap markedly.", "HSE06 with spin–orbit coupling isn't set up here for magnets.", "The remaining notes are on the crystal's structure and ground state.", "A partly filled 5f shell has several states in r²SCAN, and a calculation can end in one that is up to 0.1 eV per atom above the lowest, with another gap and another ranking of the magnetic orders.", "The ground state's band edges weren't searched for again with spin–orbit coupling, so its gap with that may be too wide. The ground state's two gaps alone don't show whether spin–orbit coupling has inverted the bands.", "r²SCAN+rVV10 can choose the wrong magnetic order, or give one to a crystal that really has none."], "caution": "The crystal's structure or ground state is in some doubt; see the notes after the results.", "values": {"band_gap_eV": 1.83, "gap_type": "indirect", "least_direct_gap_eV": 1.92, "band_gap_with_spin_orbit_eV": null}, "structure": {"cell": {"a": 9.673, "b": 4.632, "c": 10.606, "beta": 106.94}, "sites": [["Rb", "2e", 0.2114, 0.25, 0.2415], ["Mg", "2e", 0.0871, 0.25, 0.6088], ["Pu", "2e", 0.6737, 0.25, 0.1371], ["Te", "2e", 0.1063, 0.25, 0.871], ["Te", "2e", 0.5329, 0.25, 0.834], ["Te", "2e", 0.7884, 0.25, 0.4632]], "relaxed_in": "r²SCAN+rVV10", "starting_structure": "a calculated one from the Alexandria database"}, "ground_state": {"method": "r²SCAN+rVV10", "program": "dft", "energy_above_hull_meV_per_atom": 24, "band_gap_eV": 0.46, "band_gap_with_spin_orbit_eV": 0.49, "magnetic_order": "antiferromagnetic", "kind_of_order_is_decided_in_this_method": false}, "notes_on_the_results": {"notes": ["The remaining notes are on the crystal's structure and ground state.", "The ground state's moments on plutonium are the spins alone, without the orbital moments that spin–orbit coupling brings. The real moments on plutonium, and their order, may be quite different, or they may vanish.", "The magnetic order is undecided, since the lowest states are too close to rank with confidence.", "The gap depends on the order: in r²SCAN+rVV10 and on the same k-points, another state, with a net moment of 5.0 μB per formula unit, has a gap that is 0.06 eV narrower."]}, "run_times": {"this_property": ["HSE06 single point with band energies, 2 runs (24 atoms, 15 k-points, bands at 9 k-points, spin-polarised): 49 to 78 min each on 32 vCPUs (Intel Xeon).", "PBEsol+U single point, 2 runs (24 atoms, 4 k-points, spin-polarised): 59 s to 2.7 min each on 4 vCPUs (Intel Xeon).", "PBEsol+U search for the lowest filling of the orbitals (24 atoms, 4 k-points, spin-polarised, light settings): 8.6 min on 4 vCPUs (Intel Xeon).", "Together these used 69 vCPU-hours."]}}